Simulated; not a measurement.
{"material": "Hf0.25Zr0.75O2 with Si on 6.25% of the cation sites, stress-free", "series": ["Fluorite oxides with 2 Si on cation sites, in a cell of 32 formula units, stress-free: the host changes", "Hf0.25Zr0.75O2 with n Si on cation sites, in a cell of 32 formula units, stress-free: the number n changes", "Hf0.25Zr0.75O2 with 2 X on cation sites, in a cell of 32 formula units, stress-free: the element X changes"], "method": "Plane-wave PAW DFT in our DFT code, with static nuclei, in a neutral periodic cell of 32 formula units, Zr23Hf7Si2O64. Structures were searched with the learned potential PET-MAD, which also proposed the steps, and relaxed on r²SCAN+rVV10's forces at the k-point (¼, ¼, ¼). Values in r²SCAN, PBEsol and LDA are each relaxed again in that functional, on its own lattice, and HSE06's are single points on the r²SCAN+rVV10 structures. Energies, gaps and charges are taken on four k-points that include Γ, after a search for lower electronic states, which also tries spin in the main method, and in the others if the gap is narrow. A gap is between the last filled and the first empty level there, a defect's included. The smooth cutoff is centred at 570 eV, or 510 eV in HSE06. The cell's edges are free and its angles held, but for the monoclinic phase's own. The polar phase's long axis is a, its polar and spacer layers alternate along b, and its polar axis is c. Space groups are those of the pure oxides. Each phase was tested for a plateau by relaxing its atoms further, towards 0.001 eV/Å, and then its cell if they moved, and any fall of over 0.5 meV per formula unit was kept. The cations are in one fixed quasi-random arrangement. Coordinations are Hoppe's effective ones, with their weighted bond lengths. The search for the tetragonal phase leans against forms in which Hf and Zr lose their eighth bond, and of two searches for a sevenfold phase, one that keeps it whole is preferred to one that half collapses. Two cells' levels are lined up by the mean electrostatic potential at their O atoms. There is no vibrational, surface or interface energy.", "known_errors": ["The checks against measurements give mean differences, for r²SCAN+rVV10 unless another method is named. Our marks were set beforehand. A value's is in brackets, and changes between compositions or stresses have to be within 50% of their size, with 80% going the right way.", "The polar phase's lattice constants, against measured ones of HfO2 with Ce, Y or Zr and of ZrO2: 0.6% off on 16 values (mark 1%). This met our marks.", "The HSE06 gap, against a film of Hf0.5Zr0.5O2: 6% too high on 1 value (mark 10%). This met our marks.", "The tetragonal phase's energy over the monoclinic's at 0 K, against the heats of that change in hot HfO2 and ZrO2: 28% too high on 2 values (mark 30%); the change is 98% off. This missed our marks.", "Whether the dopants with which one lab found a high remanent polarisation (Y, La, Sr, Ba, Nd, Sm and Er) favour polar over monoclinic HfO2, at 6.25%, more than those with a low one (Al, Ga, In, Mg, Co and Ni): 42 of 42 pairs go the right way. This met our marks. The order within either group wasn't tested.", "Which way HfO2's phases move with more Y, Sr, Ba, Mg or Ce, against experiment: 5 of 6 go the right way. This met our marks. The wrong one is Mg's.", "Other dopants weren't checked, nor the effects of vacancies or strain.", "VASP's r²SCAN+rVV10 differs by 6% on 23 energies (of 36 meV per formula unit on average).", "In undoped crystals, on 33 energies (of 47 meV per formula unit on average), the differences from the RPA are 6% for r²SCAN+rVV10, 33% for r²SCAN, 13% for PBEsol, 35% for LDA and 50% for HSE06.", "A doped cell's stress-free phases are searched twice, the second time harder. So a lower form may remain.", "Another quasi-random arrangement of the dopants changed 84 energies between phases by 24% on average, and 28 meV per formula unit at most."], "doubts": ["Some of these results are doubtful; see the notes after them."], "energy_over_the_polar_phase_meV_per_formula_unit": {"monoclinic (P2₁/c)": {"r²SCAN+rVV10": -33.0, "r²SCAN": -51.0, "PBEsol": -43.9, "LDA": -29.6, "HSE06": -65.1, "methods_agree_on_the_sign": "yes"}, "antipolar orthorhombic (Pbca)": {"r²SCAN+rVV10": 17.9, "r²SCAN": 25.5, "PBEsol": 19.2, "LDA": 14.1, "HSE06": 28.9, "methods_agree_on_the_sign": "yes"}, "tetragonal (P4₂/nmc)": {"r²SCAN+rVV10": -35.7, "r²SCAN": -33.6, "PBEsol": -25.6, "LDA": -36.3, "HSE06": -31.4, "methods_agree_on_the_sign": "yes"}}, "lowest_of_these": {"r²SCAN+rVV10": "tetragonal", "r²SCAN": "monoclinic", "PBEsol": "monoclinic", "LDA": "tetragonal", "HSE06": "monoclinic"}, "r²SCAN+rVV10_over_the_polar_phase_in_two_other_quasi_random_arrangements_searched_once_meV_per_formula_unit": [{"monoclinic": -30.8, "antipolar": 14.4, "tetragonal": 13.5}, {"monoclinic": -29.5, "antipolar": 24.5, "tetragonal": -41.7}], "changes": {"from": "Hf0.25Zr0.75O2, stress-free", "the monoclinic (P2₁/c) phase's energy over the polar phase's, in meV per formula unit": {"r²SCAN+rVV10": 3.4, "r²SCAN": 1.9, "PBEsol": 10.6, "LDA": 12.1, "HSE06": -1.2, "methods_agree_on_the_sign": "too close to tell"}, "the antipolar orthorhombic (Pbca) phase's energy over the polar phase's, in meV per formula unit": {"r²SCAN+rVV10": 33.2, "r²SCAN": 37.0, "PBEsol": 31.8, "LDA": 28.6, "HSE06": 37.9, "methods_agree_on_the_sign": "yes"}, "the tetragonal (P4₂/nmc) phase's energy over the polar phase's, in meV per formula unit": {"r²SCAN+rVV10": -76.0, "r²SCAN": -76.9, "PBEsol": -63.8, "LDA": -60.9, "HSE06": -74.2, "methods_agree_on_the_sign": "yes"}, "the polar phase's gap, in eV": {"r²SCAN+rVV10": -0.07, "r²SCAN": -0.04, "PBEsol": -0.06, "LDA": -0.09, "HSE06": -0.06, "methods_agree_on_the_sign": "yes"}, "the polar phase's last filled and first empty levels, in eV": {"HSE06": [0.01, -0.05]}}, "phases": {"polar orthorhombic (Pca2₁)": {"search": "PET-MAD relaxed 59 starts, of which 50 kept this phase, and r²SCAN+rVV10 refined 4.", "r²SCAN+rVV10": {"a_b_c_A": [5.295, 5.021, 5.047], "volume_per_cation_site_A3": 33.54, "by_element": {"Si": {"coordination": 5.2, "bond_A": 1.793, "bader_charge_e": 3.3}, "Zr": {"coordination": 6.4, "bond_A": 2.131, "bader_charge_e": 2.69}, "Hf": {"coordination": 6.3, "bond_A": 2.109, "bader_charge_e": 2.73}, "O": {"coordination": 3.1, "bond_A": 2.087, "bader_charge_e": -1.37}}, "mean_anion_shifts_from_fluorite_A": {"tetragonal_along_a": 0.395, "polar_along_c": 0.212, "antipolar_along_c": 0.253}, "rms_shift_from_the_pure_phase_A": 0.21}, "r²SCAN": {"a_b_c_A": [5.319, 5.03, 5.061]}, "PBEsol": {"a_b_c_A": [5.28, 5.014, 5.037]}, "LDA": {"a_b_c_A": [5.226, 4.979, 4.997]}, "gap_eV": {"r²SCAN+rVV10": 4.42, "r²SCAN": 4.44, "PBEsol": 3.89, "LDA": 3.88, "HSE06": 5.56}}, "monoclinic (P2₁/c)": {"search": "PET-MAD relaxed 107 starts, of which 107 kept this phase, and r²SCAN+rVV10 refined 7.", "r²SCAN+rVV10": {"a_b_c_A": [5.357, 5.161, 5.129], "angles_deg": [90.0, 90.0, 100.1], "volume_per_cation_site_A3": 34.91, "by_element": {"Si": {"coordination": 4.0, "bond_A": 1.668, "bader_charge_e": 3.29}, "Zr": {"coordination": 6.5, "bond_A": 2.131, "bader_charge_e": 2.68}, "Hf": {"coordination": 6.6, "bond_A": 2.124, "bader_charge_e": 2.73}, "O": {"coordination": 3.1, "bond_A": 2.074, "bader_charge_e": -1.36}}}, "r²SCAN": {"a_b_c_A": [5.372, 5.176, 5.141], "angles_deg": [90.0, 90.0, 100.2]}, "PBEsol": {"a_b_c_A": [5.34, 5.15, 5.134], "angles_deg": [90.0, 90.0, 100.4]}, "LDA": {"a_b_c_A": [5.292, 5.106, 5.098], "angles_deg": [90.0, 90.0, 100.3]}, "gap_eV": {"r²SCAN+rVV10": 4.34, "r²SCAN": 4.35, "PBEsol": 3.75, "LDA": 3.74, "HSE06": 5.45}, "last_filled_and_first_empty_levels'_shifts_from_the_polar_phase_eV": {"HSE06": [-0.01, -0.11]}}, "antipolar orthorhombic (Pbca)": {"search": "PET-MAD relaxed 51 starts, of which 51 kept this phase, and r²SCAN+rVV10 refined 6.", "r²SCAN+rVV10": {"a_b_c_A": [5.209, 5.005, 5.072], "volume_per_cation_site_A3": 33.06, "by_element": {"Si": {"coordination": 4.6, "bond_A": 1.761, "bader_charge_e": 3.27}, "Zr": {"coordination": 6.7, "bond_A": 2.143, "bader_charge_e": 2.69}, "Hf": {"coordination": 6.8, "bond_A": 2.135, "bader_charge_e": 2.73}, "O": {"coordination": 3.2, "bond_A": 2.094, "bader_charge_e": -1.37}}}, "r²SCAN": {"a_b_c_A": [5.218, 5.019, 5.087]}, "PBEsol": {"a_b_c_A": [5.201, 4.998, 5.061]}, "LDA": {"a_b_c_A": [5.163, 4.961, 5.017]}, "gap_eV": {"r²SCAN+rVV10": 4.06, "r²SCAN": 4.06, "PBEsol": 3.52, "LDA": 3.53, "HSE06": 5.18}, "last_filled_and_first_empty_levels'_shifts_from_the_polar_phase_eV": {"HSE06": [0.12, -0.26]}}, "tetragonal (P4₂/nmc)": {"search": "PET-MAD relaxed 75 starts, of which 75 kept this phase, and r²SCAN+rVV10 refined 9.", "r²SCAN+rVV10": {"a_b_c_A": [5.207, 5.064, 5.052], "volume_per_cation_site_A3": 33.3, "by_element": {"Si": {"coordination": 4.0, "bond_A": 1.675, "bader_charge_e": 3.3}, "Zr": {"coordination": 6.4, "bond_A": 2.137, "bader_charge_e": 2.7}, "Hf": {"coordination": 6.5, "bond_A": 2.129, "bader_charge_e": 2.74}, "O": {"coordination": 3.0, "bond_A": 2.075, "bader_charge_e": -1.37}}, "rms_shift_from_the_pure_phase_A": 0.24, "share_of_Hf_and_Zr_with_eight_bonds_of_those_that_vacancies_allow": 0.73}, "r²SCAN": {"a_b_c_A": [5.244, 5.069, 5.07]}, "PBEsol": {"a_b_c_A": [5.189, 5.056, 5.043]}, "LDA": {"a_b_c_A": [5.121, 5.016, 5.009]}, "gap_eV": {"r²SCAN+rVV10": 4.62, "r²SCAN": 4.64, "PBEsol": 4.09, "LDA": 4.09, "HSE06": 5.78}, "last_filled_and_first_empty_levels'_shifts_from_the_polar_phase_eV": {"HSE06": [-0.09, 0.14]}}, "non-polar orthorhombic (Pbcn)": {"search": "PET-MAD relaxed 27 starts, of which 0 kept this phase, and r²SCAN+rVV10 refined 2.", "not_found": "In r²SCAN+rVV10 it relaxed to a structure nearer to the tetragonal phase. It ended 0.24 Å rms from the pure tetragonal phase, with 0 atoms over 0.7 Å from its sites, and 8% of the way to the antipolar phase. That end lies at -35.8 meV per formula unit from the polar phase."}}, "r²SCAN+rVV10_structure_of_the_polar_phase": {"cell_A": [[10.589, 0.0, 0.0], [0.0, 10.043, 0.0], [0.0, 0.0, 10.094]], "fractional_positions": {"Si": "0.0272 0.9862 0.0000; 0.2167 0.4975 0.2660", "Zr": "0.0161 0.0086 0.5009; 0.9915 0.2317 0.2363; 0.0226 0.5073 0.0068; 0.0068 0.5005 0.5005; 0.9914 0.7546 0.2593; 0.9844 0.7463 0.7508; 0.2384 0.0111 0.2453; 0.2317 0.0014 0.7617; 0.2721 0.2669 0.0188; 0.2616 0.2418 0.5035; 0.2301 0.5097 0.7429; 0.2704 0.7359 0.0010; 0.5055 0.0102 0.0005; 0.5091 0.0093 0.4976; 0.5168 0.5030 0.4991; 0.4881 0.7428 0.2480; 0.4774 0.7412 0.7398; 0.7339 0.0067 0.2435; 0.7674 0.2384 0.4943; 0.7457 0.5061 0.2483; 0.7388 0.5107 0.7482; 0.7698 0.7530 0.9998; 0.7596 0.7447 0.5009", "Hf": "0.9806 0.2352 0.7544; 0.2590 0.7325 0.4855; 0.4909 0.2553 0.2563; 0.4783 0.2452 0.7512; 0.5271 0.5139 0.9949; 0.7244 0.0089 0.7476; 0.7668 0.2434 0.9961", "O": "0.1496 0.1496 0.1280; 0.1148 0.1400 0.3785; 0.1366 0.1423 0.6357; 0.0709 0.1040 0.8837; 0.0835 0.4064 0.1854; 0.1874 0.4075 0.4140; 0.0700 0.4007 0.6685; 0.1782 0.4011 0.9143; 0.1759 0.6135 0.1348; 0.1080 0.6234 0.3666; 0.1309 0.6441 0.6204; 0.1132 0.6451 0.8805; 0.0669 0.9112 0.1512; 0.1647 0.8867 0.3971; 0.0691 0.9048 0.6690; 0.1713 0.9043 0.9353; 0.3963 0.1286 0.1323; 0.3600 0.1050 0.3790; 0.3849 0.1065 0.6307; 0.3429 0.1243 0.8830; 0.3192 0.3803 0.1904; 0.4341 0.3356 0.4339; 0.3191 0.3470 0.6739; 0.4352 0.3514 0.9287; 0.4186 0.6372 0.0996; 0.3404 0.5984 0.3439; 0.3807 0.6069 0.6076; 0.3634 0.6073 0.8630; 0.3267 0.8577 0.1621; 0.4222 0.8374 0.4225; 0.3099 0.8416 0.6633; 0.4187 0.8581 0.9032; 0.6454 0.1445 0.1219; 0.6123 0.1421 0.3707; 0.6324 0.1452 0.6216; 0.5943 0.1391 0.8734; 0.5768 0.4091 0.1712; 0.6809 0.4026 0.4191; 0.5691 0.4088 0.6774; 0.6879 0.4090 0.9214; 0.6579 0.6385 0.1222; 0.6094 0.6383 0.3726; 0.6338 0.6406 0.6219; 0.6141 0.6506 0.8707; 0.5706 0.9059 0.1685; 0.6750 0.9068 0.4200; 0.5657 0.9046 0.6673; 0.6773 0.9126 0.9255; 0.9111 0.0948 0.0898; 0.8664 0.1057 0.3592; 0.8851 0.1060 0.6147; 0.8316 0.1372 0.8473; 0.8315 0.3403 0.1680; 0.9318 0.3397 0.4143; 0.8238 0.3493 0.6633; 0.9361 0.3486 0.9237; 0.9083 0.6154 0.1314; 0.8595 0.6109 0.3790; 0.8855 0.6108 0.6273; 0.8654 0.6180 0.8790; 0.8213 0.8416 0.1815; 0.9259 0.8450 0.4294; 0.8155 0.8439 0.6798; 0.9339 0.8703 0.9283"}}, "notes_on_the_results": {"doubts": ["Of two searches for the stress-free polar phase, before any neutral vacancy was added, the less distorted cell was kept, which lay 21% of the way to another phase or variant. The other, at 35%, was 6 meV per formula unit lower in r²SCAN+rVV10."]}, "run_times": ["one phase's search with PET-MAD, and its r²SCAN+rVV10 relaxations in our DFT code, 20 runs (96 atoms): 160 to 1,584 s each on 8 vCPUs (AMD EPYC 9755, Intel Xeon, Intel Xeon 6975P-C).", "tighter r²SCAN+rVV10 relaxations of the phases in our DFT code, 12 runs (96 atoms): 55 to 112 s each on 8 vCPUs (AMD EPYC 9755, Intel Xeon 6975P-C).", "r²SCAN+rVV10 single points in our DFT code, with a search for lower electronic states and Bader charges (96 atoms): 2,103 s on 8 vCPUs (AMD EPYC 9755).", "the phases, bands and saddle relaxed again in r²SCAN, in our DFT code, with steps from PET-MAD (96 atoms): 2,643 s on 8 vCPUs (AMD EPYC 9755).", "tighter r²SCAN relaxations of the phases in our DFT code (96 atoms): 201 s on 8 vCPUs (AMD EPYC 9755).", "r²SCAN single points in our DFT code, with a search for lower electronic states (96 atoms): 899 s on 8 vCPUs (AMD EPYC 9755).", "the phases, bands and saddle relaxed again in PBEsol, in our DFT code, with steps from PET-MAD (96 atoms): 2,292 s on 8 vCPUs (AMD EPYC 9755).", "tighter PBEsol relaxations of the phases in our DFT code (96 atoms): 206 s on 8 vCPUs (AMD EPYC 9755).", "PBEsol single points in our DFT code, with a search for lower electronic states (96 atoms): 154 s on 8 vCPUs (AMD EPYC 9755).", "the phases, bands and saddle relaxed again in LDA, in our DFT code, with steps from PET-MAD (96 atoms): 2,420 s on 8 vCPUs (AMD EPYC 9755).", "tighter LDA relaxations of the phases in our DFT code (96 atoms): 172 s on 8 vCPUs (AMD EPYC 9755).", "LDA single points in our DFT code, with a search for lower electronic states (96 atoms): 159 s on 8 vCPUs (AMD EPYC 9755).", "HSE06 single points in our DFT code, with a search for lower electronic states (96 atoms): 60 s on one H100.", "r²SCAN+rVV10 single points in our DFT code, with a search for lower electronic states, 2 runs (96 atoms): 226 to 227 s each on 8 vCPUs (AMD EPYC 9755)."]}